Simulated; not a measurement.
{"material": "amorphous Al₁O₁.₂₉N₀.₁₄ on monolayer MoS₂", "family": "amorphous insulators on monolayer channels", "design": {"channel": "MoS2", "host": "Al", "guest": null, "share": 0.1, "nitrogen": 0.1}, "what": "one periodic stack of amorphous Al₁O₁.₂₉N₀.₁₄ and monolayer MoS₂, with two interfaces", "formula": "Al57Mo12H8N9O76S24", "method": "A stack is periodic, with one perfect trigonal prismatic sheet of 12 formula units between the two faces of a film of the insulator. The film was melted and quenched alone by the learned potential PET-MAD, with every mass set to 25 u, and four hydrogens on each face, which extra anions balance (two H₂O in an oxide). Restraints kept it within 21 Å, the anions apart, and each hydrogen on an anion near its face. That potential, with D3's dispersion, laid the sheet on the film and set the stack's height. Then r²SCAN+rVV10 relaxed its atoms for up to about eight steps at Γ, and r²SCAN at one other k-point lined up the sheet and the film's middle by the potentials at their atoms. The insulator's edges are medians over 6 cells of the glass alone, which PET-MAD quenched and r²SCAN relaxed. They are from PBE0 with 1/ε∞ of exact exchange, in one snapshot of PET-MAD's zero-point and 300 K vibrations. The sheet is cut from the 2H crystal, as r²SCAN+rVV10 relaxes that. Its edges are the free sheet's in HSE06, each moved as spin–orbit coupling moves r²SCAN's. The code is our DFT code, but for the crystal, the spin–orbit shifts and the glass's ε∞, which are VASP's.", "check_against_measurements": {"summary": "This method failed its check, against 20 barriers for holes by photoemission on MoS₂ and WS₂ of one or more layers. A change of insulator was 1.31 eV off (root mean square), where 0.5 was allowed and predicting no change gives 1.28. The values were 1.0 eV off, and the worst, one each of TiO₂ and ZnO, 2.5 eV. Three changes of channel on silica were 0.95 eV off, against 0.57. Six conduction edges by internal photoemission were from 0.4 eV too low to 1.4 eV too high. These figures are from before hydrogen was tethered to the anions in the melt. The channel's gap, which the barrier for electrons subtracts, is unchecked, as are the density, the permittivity and the bonds.", "properties": {}}, "caveats": ["The barriers rest on the dipoles of the film's faces, which the potential and the assumed amount of hydrogen set, and the standard errors leave that out. The potential feels no long-range field, and nothing keeps a film unpolarised. So a stack's barriers are for the film's middle, between faces whose own can differ by 2 eV. An insulator that is grown on a sheet may meet it quite differently, and its screening of the sheet's gap isn't included.", "A stack has a gap if r²SCAN gives it over 0.3 eV at its one k-point. The others are averaged in, and the mean is unsound if they are the majority.", "By our own rule, a cell is partly crystallised if its cations' strongest Bragg peak is over half a perfect crystal's. Glassy ones have 0.15 to 0.4 of it, and some lie between.", "The hybrid's gaps of these glasses can miss those of real films by about 2 eV either way. Silica's is 9.9 eV against a measured 8.9 (Afanas'ev and Stesmans, 2000).", "The quick quench leaves defects in some films, such as molecules of water, or silicon with under four anions."], "against_photoemission": "This very pair wasn't compared. In the check's Al₂O₃ on monolayer MoS₂, the insulator's conduction edge over the channel's valence edge is 0.31 eV above one group's measured value, and the barrier for holes is 0.61 eV below one group's measured value. In the check's Al₂O₃ on multilayer MoS₂, the barrier for holes is within 0.1 eV of the median of 2 series of measurements (whose values span 0.0 eV). Nitrogen moves the valence edge, and this design may miss by another amount.", "this_stack": {"electron_barrier_ev": 2.964, "hole_barrier_ev": 1.427, "r2scan_gap_at_one_k_point_ev": 1.226}, "mean_of_all_stacks": {"electron_barrier_ev": 2.194, "hole_barrier_ev": 2.197, "percent_with_a_gap": 100.0}, "partly_crystallised": false, "strongest_bragg_peak_of_the_cations": 0.167, "closest_pair_across_without_hydrogen": {"atoms": "S–O", "angstrom": 2.87}, "hydrogens_on_no_anion": 0, "oxygens_with_two_or_more_hydrogens": 0, "quench_ps": 13.8, "structure_from_learned_potential": {"lattice_angstrom": [[11.0, 0.0, 0.0], [-5.5, 9.526, 0.0], [0.0, 0.0, 25.705]], "sites_fractional": [["Mo", 0.1446, 0.6579, 0.0597], ["S", 0.8092, 0.3231, 0.999], ["S", 0.8096, 0.3253, 0.1196], ["Mo", 0.3082, 0.9888, 0.0613], ["S", 0.9781, 0.6581, 0.999], ["S", 0.9774, 0.6575, 0.1199], ["Mo", 0.1412, 0.1549, 0.0606], ["S", 0.8106, 0.8239, 0.9989], ["S", 0.8102, 0.8241, 0.1197], ["Mo", 0.3103, 0.4919, 0.0602], ["S", 0.977, 0.1568, 0.9992], ["S", 0.9752, 0.1568, 0.1203], ["Mo", 0.4775, 0.8246, 0.0597], ["S", 0.1443, 0.4912, 0.9994], ["S", 0.1431, 0.4911, 0.1203], ["Mo", 0.4774, 0.3244, 0.0616], ["S", 0.1444, 0.991, 0.9999], ["S", 0.1412, 0.9893, 0.1211], ["Mo", 0.6438, 0.6576, 0.0594], ["S", 0.3092, 0.3222, 0.0017], ["S", 0.3085, 0.3242, 0.121], ["Mo", 0.8099, 0.9904, 0.0595], ["S", 0.4769, 0.6576, 0.9991], ["S", 0.4782, 0.6587, 0.1202], ["Mo", 0.6444, 0.1567, 0.0606], ["S", 0.311, 0.8257, 0.9995], ["S", 0.3106, 0.8228, 0.1207], ["Mo", 0.8103, 0.4908, 0.0594], ["S", 0.4758, 0.156, 0.0034], ["S", 0.4771, 0.1568, 0.1217], ["Mo", 0.9772, 0.8242, 0.0596], ["S", 0.642, 0.4891, 0.9995], ["S", 0.6456, 0.4932, 0.1205], ["Mo", 0.9764, 0.3237, 0.0597], ["S", 0.6435, 0.9912, 0.9993], ["S", 0.6442, 0.9901, 0.1204], ["Al", 0.5294, 0.0154, 0.7189], ["O", 0.5863, 0.9357, 0.6748], ["O", 0.4202, 0.412, 0.6326], ["Al", 0.8058, 0.9687, 0.4375], ["O", 0.9763, 0.6973, 0.7083], ["O", 0.4073, 0.1636, 0.5818], ["N", 0.2552, 0.4203, 0.7237], ["O", 0.6431, 0.6446, 0.5621], ["O", 0.3353, 0.998, 0.5056], ["Al", 0.7524, 0.2281, 0.6571], ["Al", 0.0803, 0.0598, 0.3887], ["Al", 0.7201, 0.6729, 0.4391], ["O", 0.0207, 0.6369, 0.3727], ["Al", 0.8407, 0.1075, 0.7618], ["Al", 0.2085, 0.3438, 0.7889], ["Al", 0.3098, 0.4952, 0.4709], ["Al", 0.9033, 0.1907, 0.3523], ["Al", 0.0004, 0.8683, 0.4959], ["Al", 0.4052, 0.8812, 0.3581], ["O", 0.4728, 0.1891, 0.7884], ["Al", 0.2183, 0.617, 0.6625], ["N", 0.8331, 0.1044, 0.4885], ["O", 0.5468, 0.6092, 0.7136], ["O", 0.4308, 0.8897, 0.8294], ["Al", 0.6621, 0.9875, 0.3262], ["Al", 0.9853, 0.7881, 0.7704], ["O", 0.8325, 0.963, 0.7205], ["Al", 0.6425, 0.5675, 0.758], ["O", 0.3296, 0.5292, 0.8143], ["O", 0.4202, 0.6328, 0.5066], ["O", 0.9847, 0.1845, 0.5865], ["O", 0.2358, 0.8011, 0.3334], ["O", 0.7309, 0.4419, 0.3765], ["Al", 0.4012, 0.1244, 0.6475], ["Al", 0.2335, 0.0175, 0.5583], ["O", 0.5273, 0.5237, 0.3137], ["Al", 0.4812, 0.3698, 0.4263], ["Al", 0.4413, 0.5976, 0.3453], ["O", 0.023, 0.242, 0.7752], ["O", 0.8494, 0.6945, 0.4834], ["O", 0.167, 0.4028, 0.5196], ["O", 0.9643, 0.9651, 0.4436], ["O", 0.3637, 0.2105, 0.7048], ["O", 0.6266, 0.1646, 0.4956], ["O", 0.5347, 0.785, 0.7604], ["Al", 0.195, 0.4003, 0.3804], ["Al", 0.0726, 0.4838, 0.4886], ["Al", 0.4423, 0.3006, 0.8438], ["O", 0.2489, 0.9613, 0.8171], ["O", 0.7966, 0.1519, 0.2947], ["O", 0.1217, 0.065, 0.5253], ["O", 0.8026, 0.703, 0.2844], ["N", 0.0723, 0.2169, 0.3729], ["Al", 0.7829, 0.2263, 0.4577], ["O", 0.7346, 0.6118, 0.6479], ["Al", 0.0611, 0.3095, 0.7004], ["Al", 0.6885, 0.5293, 0.3223], ["O", 0.1108, 0.1821, 0.6774], ["N", 0.5722, 0.1723, 0.6805], ["O", 0.9608, 0.8517, 0.8416], ["O", 0.3493, 0.9504, 0.7306], ["Al", 0.1289, 0.6077, 0.3261], ["Al", 0.0856, 0.8188, 0.6533], ["Al", 0.5299, 0.8308, 0.6178], ["O", 0.6107, 0.5067, 0.4655], ["O", 0.7428, 0.2087, 0.5891], ["Al", 0.9961, 0.0043, 0.6905], ["Al", 0.7215, 0.5573, 0.5248], ["O", 0.3773, 0.9122, 0.4234], ["Al", 0.5958, 0.9036, 0.8128], ["O", 0.0141, 0.9022, 0.3467], ["Al", 0.3714, 0.086, 0.436], ["Al", 0.6289, 0.2408, 0.3513], ["N", 0.7974, 0.9737, 0.3634], ["O", 0.1264, 0.69, 0.6289], ["O", 0.7938, 0.7221, 0.7772], ["Al", 0.4219, 0.0466, 0.8416], ["O", 0.9627, 0.3929, 0.3413], ["O", 0.958, 0.8741, 0.6438], ["Al", 0.0757, 0.3617, 0.5798], ["O", 0.9841, 0.4509, 0.5561], ["O", 0.8727, 0.5953, 0.5701], ["Al", 0.8102, 0.4043, 0.5795], ["O", 0.8672, 0.8911, 0.5473], ["Al", 0.5602, 0.5804, 0.6357], ["Al", 0.8961, 0.4674, 0.3911], ["O", 0.0232, 0.5619, 0.2678], ["Al", 0.8693, 0.3556, 0.2768], ["O", 0.4946, 0.2287, 0.3922], ["Al", 0.8355, 0.8318, 0.3379], ["O", 0.9037, 0.412, 0.4566], ["Al", 0.9663, 0.0766, 0.5348], ["O", 0.235, 0.9784, 0.636], ["Al", 0.1157, 0.8335, 0.3783], ["O", 0.8699, 0.2182, 0.7014], ["O", 0.4118, 0.2416, 0.4771], ["O", 0.5046, 0.7955, 0.3395], ["O", 0.4211, 0.419, 0.8927], ["O", 0.0931, 0.8352, 0.5533], ["O", 0.1668, 0.6649, 0.5096], ["O", 0.6127, 0.7417, 0.8551], ["O", 0.6546, 0.0619, 0.7704], ["Al", 0.3788, 0.6046, 0.7454], ["O", 0.3864, 0.6751, 0.6393], ["O", 0.7863, 0.9823, 0.8207], ["O", 0.11, 0.4331, 0.6453], ["O", 0.6575, 0.3826, 0.5474], ["O", 0.9318, 0.3363, 0.2169], ["O", 0.689, 0.4492, 0.7317], ["O", 0.7566, 0.2066, 0.3908], ["O", 0.2276, 0.0381, 0.3949], ["O", 0.5378, 0.0454, 0.3339], ["O", 0.5473, 0.4756, 0.8125], ["Al", 0.4787, 0.5658, 0.8515], ["O", 0.1704, 0.4984, 0.4319], ["Al", 0.8235, 0.5472, 0.6822], ["O", 0.0888, 0.9635, 0.7405], ["O", 0.8308, 0.4142, 0.6496], ["Al", 0.2723, 0.8145, 0.778], ["Al", 0.2701, 0.0837, 0.7662], ["Al", 0.7896, 0.8268, 0.8313], ["Al", 0.5137, 0.2223, 0.5255], ["Al", 0.2961, 0.3195, 0.6783], ["Al", 0.5864, 0.7562, 0.5202], ["O", 0.2598, 0.6737, 0.7324], ["N", 0.6968, 0.3591, 0.2884], ["Al", 0.0568, 0.6604, 0.5623], ["Al", 0.6917, 0.0762, 0.5388], ["Al", 0.6536, 0.8282, 0.7052], ["O", 0.103, 0.8222, 0.4489], ["O", 0.2546, 0.5439, 0.3329], ["Al", 0.5481, 0.2751, 0.7297], ["O", 0.6607, 0.7812, 0.6388], ["N", 0.3763, 0.4559, 0.4078], ["O", 0.0838, 0.7084, 0.7999], ["O", 0.7354, 0.6805, 0.3737], ["Al", 0.2526, 0.8289, 0.4764], ["N", 0.4792, 0.1891, 0.8846], ["O", 0.6747, 0.7997, 0.4589], ["O", 0.2721, 0.23, 0.8074], ["Al", 0.8054, 0.7744, 0.6015], ["N", 0.5821, 0.898, 0.5554], ["H", 0.6388, 0.3176, 0.2553], ["H", 0.0606, 0.5625, 0.2338], ["H", 0.9002, 0.2404, 0.2075], ["H", 0.8771, 0.7173, 0.2612], ["H", 0.0417, 0.9284, 0.8582], ["H", 0.0874, 0.7286, 0.8367], ["H", 0.379, 0.389, 0.9271], ["H", 0.4979, 0.1988, 0.923]]}, "structure_after_r2scan": {"lattice_angstrom": [[11.0, 0.0, 0.0], [-5.5, 9.526, 0.0], [0.0, 0.0, 25.705]], "sites_fractional": [["Mo", 0.11, 0.584, 0.0651], ["S", 0.776, 0.251, 0.0037], ["S", 0.7747, 0.2495, 0.1249], ["Mo", 0.2756, 0.9172, 0.0657], ["S", 0.9433, 0.5844, 0.0045], ["S", 0.943, 0.584, 0.126], ["Mo", 0.1098, 0.0844, 0.0649], ["S", 0.7769, 0.7511, 0.0042], ["S", 0.7766, 0.7514, 0.126], ["Mo", 0.2768, 0.418, 0.0645], ["S", 0.9431, 0.0843, 0.0041], ["S", 0.9431, 0.085, 0.1256], ["Mo", 0.4431, 0.7514, 0.0653], ["S", 0.11, 0.4182, 0.0039], ["S", 0.1111, 0.4174, 0.1252], ["Mo", 0.4435, 0.251, 0.0651], ["S", 0.1098, 0.9175, 0.0044], ["S", 0.1091, 0.9181, 0.1262], ["Mo", 0.6103, 0.5847, 0.0652], ["S", 0.277, 0.2508, 0.0041], ["S", 0.2766, 0.2515, 0.1256], ["Mo", 0.7766, 0.9177, 0.0649], ["S", 0.4441, 0.5862, 0.0045], ["S", 0.443, 0.5842, 0.1258], ["Mo", 0.6096, 0.0838, 0.0646], ["S", 0.2763, 0.7514, 0.0046], ["S", 0.2761, 0.7504, 0.1263], ["Mo", 0.7762, 0.4172, 0.065], ["S", 0.4417, 0.0821, 0.0051], ["S", 0.4437, 0.0846, 0.1261], ["Mo", 0.9432, 0.7512, 0.0652], ["S", 0.6104, 0.4184, 0.0045], ["S", 0.61, 0.4177, 0.126], ["Mo", 0.943, 0.2514, 0.0647], ["S", 0.6097, 0.9172, 0.004], ["S", 0.6102, 0.9181, 0.1258], ["Al", 0.5372, 0.0378, 0.7188], ["O", 0.5779, 0.9435, 0.6759], ["O", 0.4271, 0.4264, 0.6318], ["Al", 0.8141, 0.984, 0.4362], ["O", 0.9825, 0.718, 0.7008], ["O", 0.4209, 0.1803, 0.5802], ["N", 0.2635, 0.4436, 0.7229], ["O", 0.6453, 0.6653, 0.5599], ["O", 0.3422, 0.0076, 0.5054], ["Al", 0.7611, 0.2501, 0.6564], ["Al", 0.0885, 0.0733, 0.3879], ["Al", 0.7253, 0.6864, 0.4389], ["O", 0.0287, 0.6522, 0.3742], ["Al", 0.8502, 0.1289, 0.7611], ["Al", 0.2163, 0.3665, 0.788], ["Al", 0.3185, 0.5121, 0.4679], ["Al", 0.9118, 0.2033, 0.3508], ["Al", 0.0068, 0.8824, 0.4959], ["Al", 0.4122, 0.8944, 0.3566], ["O", 0.4878, 0.2161, 0.7897], ["Al", 0.2347, 0.6327, 0.6603], ["N", 0.8425, 0.1203, 0.4874], ["O", 0.5521, 0.6293, 0.7119], ["O", 0.4431, 0.9137, 0.8293], ["Al", 0.6696, 0.0029, 0.3258], ["Al", 0.9923, 0.8057, 0.7627], ["O", 0.8411, 0.9858, 0.719], ["Al", 0.6503, 0.5887, 0.7557], ["O", 0.3399, 0.5517, 0.8138], ["O", 0.4236, 0.66, 0.4996], ["O", 0.9948, 0.198, 0.5845], ["O", 0.2419, 0.8138, 0.3332], ["O", 0.7375, 0.4556, 0.3753], ["Al", 0.4113, 0.1477, 0.6466], ["Al", 0.2466, 0.0345, 0.5577], ["O", 0.5356, 0.5412, 0.3098], ["Al", 0.4877, 0.3835, 0.4263], ["Al", 0.4496, 0.6118, 0.3437], ["O", 0.031, 0.2669, 0.7746], ["O", 0.8563, 0.7084, 0.4828], ["O", 0.1789, 0.4185, 0.5179], ["O", 0.9725, 0.981, 0.4431], ["O", 0.3725, 0.231, 0.7053], ["O", 0.6356, 0.1809, 0.4946], ["O", 0.5493, 0.804, 0.762], ["Al", 0.2036, 0.4131, 0.3781], ["Al", 0.0801, 0.4957, 0.4867], ["Al", 0.4484, 0.3213, 0.8422], ["O", 0.2592, 0.9839, 0.8171], ["O", 0.8048, 0.1687, 0.2933], ["O", 0.1307, 0.0751, 0.5241], ["O", 0.8142, 0.7149, 0.2839], ["N", 0.081, 0.2301, 0.3708], ["Al", 0.7896, 0.239, 0.456], ["O", 0.7335, 0.6297, 0.6441], ["Al", 0.0686, 0.3299, 0.6999], ["Al", 0.6942, 0.5422, 0.3208], ["O", 0.1191, 0.203, 0.6777], ["N", 0.5814, 0.1939, 0.68], ["O", 0.9728, 0.8703, 0.8383], ["O", 0.3594, 0.9795, 0.7318], ["Al", 0.1339, 0.6195, 0.3268], ["Al", 0.0913, 0.8368, 0.639], ["Al", 0.5373, 0.8491, 0.6169], ["O", 0.6155, 0.5209, 0.4659], ["O", 0.753, 0.226, 0.5884], ["Al", 0.0048, 0.0241, 0.6888], ["Al", 0.7282, 0.5753, 0.5256], ["O", 0.3859, 0.9258, 0.4221], ["Al", 0.6079, 0.9255, 0.8132], ["O", 0.0201, 0.913, 0.3472], ["Al", 0.3789, 0.0992, 0.4358], ["Al", 0.6351, 0.2549, 0.3506], ["N", 0.8054, 0.9876, 0.3617], ["O", 0.1468, 0.7074, 0.6261], ["O", 0.803, 0.7433, 0.7736], ["Al", 0.4316, 0.0701, 0.8416], ["O", 0.9701, 0.4097, 0.3409], ["O", 0.9638, 0.8963, 0.6412], ["Al", 0.0865, 0.3752, 0.5782], ["O", 0.9938, 0.4641, 0.5544], ["O", 0.8837, 0.6107, 0.5699], ["Al", 0.8203, 0.4204, 0.5777], ["O", 0.8769, 0.9067, 0.5451], ["Al", 0.5564, 0.6019, 0.6343], ["Al", 0.9026, 0.4833, 0.391], ["O", 0.0265, 0.581, 0.2688], ["Al", 0.8743, 0.3702, 0.2772], ["O", 0.5021, 0.2423, 0.3923], ["Al", 0.8419, 0.8433, 0.3375], ["O", 0.91, 0.4242, 0.4555], ["Al", 0.9767, 0.0917, 0.5325], ["O", 0.2449, 0.0022, 0.6348], ["Al", 0.1239, 0.8475, 0.3792], ["O", 0.8775, 0.2394, 0.7006], ["O", 0.4179, 0.2541, 0.4768], ["O", 0.5129, 0.8103, 0.3385], ["O", 0.4288, 0.4428, 0.8921], ["O", 0.1001, 0.8479, 0.5597], ["O", 0.1728, 0.6777, 0.5076], ["O", 0.6283, 0.7643, 0.8554], ["O", 0.6639, 0.0821, 0.7694], ["Al", 0.3905, 0.6267, 0.7456], ["O", 0.4025, 0.6799, 0.635], ["O", 0.7989, 0.005, 0.8197], ["O", 0.1206, 0.449, 0.6432], ["O", 0.6677, 0.4006, 0.5465], ["O", 0.9424, 0.3554, 0.2174], ["O", 0.6967, 0.4714, 0.7289], ["O", 0.7624, 0.2168, 0.3891], ["O", 0.2353, 0.0509, 0.3944], ["O", 0.5439, 0.0591, 0.332], ["O", 0.5562, 0.498, 0.8113], ["Al", 0.4907, 0.5898, 0.8502], ["O", 0.1758, 0.5094, 0.4296], ["Al", 0.8273, 0.5687, 0.6771], ["O", 0.0966, 0.9855, 0.7395], ["O", 0.838, 0.4338, 0.6476], ["Al", 0.2838, 0.8384, 0.7766], ["Al", 0.2778, 0.1017, 0.7645], ["Al", 0.8041, 0.8497, 0.8285], ["Al", 0.526, 0.2416, 0.5243], ["Al", 0.3033, 0.3394, 0.6783], ["Al", 0.589, 0.7744, 0.5178], ["O", 0.2808, 0.7033, 0.7293], ["N", 0.701, 0.3716, 0.2873], ["Al", 0.067, 0.6694, 0.5612], ["Al", 0.7023, 0.0935, 0.5383], ["Al", 0.6621, 0.8503, 0.7049], ["O", 0.1124, 0.8379, 0.4504], ["O", 0.2622, 0.5578, 0.331], ["Al", 0.5572, 0.297, 0.7295], ["O", 0.6726, 0.8086, 0.6383], ["N", 0.3855, 0.4708, 0.4055], ["O", 0.0934, 0.7308, 0.7938], ["O", 0.7387, 0.6925, 0.3733], ["Al", 0.2638, 0.8411, 0.4751], ["N", 0.4792, 0.2097, 0.8863], ["O", 0.6836, 0.8162, 0.458], ["O", 0.2806, 0.2524, 0.8057], ["Al", 0.8078, 0.7965, 0.6007], ["N", 0.5869, 0.916, 0.5543], ["H", 0.6418, 0.3277, 0.2547], ["H", 0.0647, 0.5854, 0.2348], ["H", 0.915, 0.2589, 0.2111], ["H", 0.8971, 0.7274, 0.2664], ["H", 0.0586, 0.9471, 0.852], ["H", 0.0884, 0.7484, 0.8304], ["H", 0.3804, 0.4158, 0.9248], ["H", 0.4712, 0.2096, 0.9252]]}, "definitions": "The barrier for holes is the channel's valence edge less the insulator's, and that for electrons is the insulator's conduction edge less the channel's. By our own rule, the glass's valence edge passes over one filled level for every 20 anions, which in oxides usually puts it 0.2 to 0.7 eV under the highest, and with nitrogen can put it further. Its conduction edge passes over up to as many empty levels that are spread over fewer than ten atoms.", "run_times": ["r²SCAN and HSE06 on the channel in our DFT code, 2 runs (3 to 12 atoms): 8 to 30 s each on 16 vCPUs (AMD EPYC, Intel Xeon).", "melt, quench and vibrations of the glass with PET-MAD, 6 runs (124 atoms): 1,336 to 3,092 s each on 4 vCPUs (AMD EPYC, Intel Xeon).", "r²SCAN relaxation of the glass in our DFT code, 6 runs (124 atoms): 96 to 401 s each on 16 vCPUs (AMD EPYC, Intel Xeon).", "levels of the glass in our DFT code, once with HSE06 and twice with dielectric-dependent PBE0, 6 runs (124 atoms): 102 to 258 s each on 16 vCPUs (AMD EPYC, Intel Xeon).", "melt and quench of the film with PET-MAD, 16 runs (150 atoms): 2,369 to 3,642 s each on 4 vCPUs (AMD EPYC).", "relaxation of the sheet on the film with PET-MAD and D3, 16 runs (186 atoms): 298 to 950 s each on 4 vCPUs (AMD EPYC, Intel Xeon).", "r²SCAN+rVV10 relaxation of the stack in our DFT code, 16 runs (186 atoms): 62 to 289 s each on 16 vCPUs (AMD EPYC, Intel Xeon)."]}